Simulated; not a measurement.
{"formula": "Cu2CdSiS4", "space_group": "Pmn2_1", "property": "shifts of the vibrations at Γ with pressure", "method": {"name": "harmonic modes at Γ, from force constants by perturbation theory in r²SCAN, in cells with 2% less and more volume, with the shape and atoms relaxed", "program": "The DFT code, with our own scripts for the modes and their slopes", "known_error": "In our tests on 14 insulators without moments, half of 62 measured slopes, all under 10 cm⁻¹ per GPa, were met within 0.4, and nine in ten within 1.1."}, "notes": ["A Grüneisen parameter is −d ln ν/d ln V, and a slope is that times the frequency over the bulk modulus, both at zero pressure and 0 K.", "In our tests, two codes' Grüneisen parameters differed by up to 0.15 for lines above 170 cm⁻¹, and mostly by up to 0.4 for those from 90 to 150, and none under 90 was compared. For a line near 90 cm⁻¹ that pressure softens fast, they were −5.9 and −4.4.", "Polar modes are taken at their transverse frequencies.", "The remaining notes are on the crystal's structure and ground state.", "r²SCAN puts Cu's and Ag's filled d levels too high, so such a compound's gap is typically 0.6 to 1.1 eV too narrow, and can close."], "values": {"highest_mode_slope_cm-1_per_GPa": 7.2, "highest_mode_gruneisen_parameter": 1.11, "least_gruneisen_parameter_of_modes_from_50_cm-1": -1.6, "modes": [{"frequency_cm-1": 52, "symmetry": "A2", "allowed_in": "Raman", "gruneisen_parameter": -1.6, "slope_cm-1_per_GPa": -1.0, "kinetic_energy_and_motion": "Cd 75%, S 18%"}, {"frequency_cm-1": 59, "symmetry": "A2", "allowed_in": "Raman", "gruneisen_parameter": -0.9, "slope_cm-1_per_GPa": -0.6, "kinetic_energy_and_motion": "Cu 78%, S 22%"}, {"frequency_cm-1": 61, "symmetry": "B1", "allowed_in": "Raman and infrared", "gruneisen_parameter": -1.1, "slope_cm-1_per_GPa": -0.8, "kinetic_energy_and_motion": "Cd 47%, Cu 39%"}, {"frequency_cm-1": 62, "symmetry": "A1", "allowed_in": "Raman and infrared", "gruneisen_parameter": -0.4, "slope_cm-1_per_GPa": -0.3, "kinetic_energy_and_motion": "Cd 68%, Cu 17%"}, {"frequency_cm-1": 71, "symmetry": "B2", "allowed_in": "Raman and infrared", "gruneisen_parameter": 0.5, "slope_cm-1_per_GPa": 0.4, "kinetic_energy_and_motion": "Cd 70%, Cu 18%"}, {"frequency_cm-1": 77, "symmetry": "A1", "allowed_in": "Raman and infrared", "gruneisen_parameter": 0.2, "slope_cm-1_per_GPa": 0.2, "kinetic_energy_and_motion": "Cu 49%, Cd 36%"}, {"frequency_cm-1": 80, "symmetry": "B1", "allowed_in": "Raman and infrared", "gruneisen_parameter": 1.3, "slope_cm-1_per_GPa": 1.3, "kinetic_energy_and_motion": "Cu 88%"}, {"frequency_cm-1": 84, "symmetry": "A2", "allowed_in": "Raman", "gruneisen_parameter": 1.2, "slope_cm-1_per_GPa": 1.2, "kinetic_energy_and_motion": "Cu 87%"}, {"frequency_cm-1": 85, "symmetry": "B2", "allowed_in": "Raman and infrared", "gruneisen_parameter": 0.2, "slope_cm-1_per_GPa": 0.2, "kinetic_energy_and_motion": "Cd 58%, Cu 24%"}, {"frequency_cm-1": 100, "symmetry": "A2", "allowed_in": "Raman", "gruneisen_parameter": 1.7, "slope_cm-1_per_GPa": 2.1, "kinetic_energy_and_motion": "Cu 89%"}, {"frequency_cm-1": 102, "symmetry": "A1", "allowed_in": "Raman and infrared", "gruneisen_parameter": 1.2, "slope_cm-1_per_GPa": 1.5, "kinetic_energy_and_motion": "Cu 46%, Cd 37%"}, {"frequency_cm-1": 107, "symmetry": "B2", "allowed_in": "Raman and infrared", "gruneisen_parameter": 1.3, "slope_cm-1_per_GPa": 1.8, "kinetic_energy_and_motion": "Cu 77%"}, {"frequency_cm-1": 114, "symmetry": "A1", "allowed_in": "Raman and infrared", "gruneisen_parameter": 2.0, "slope_cm-1_per_GPa": 2.8, "kinetic_energy_and_motion": "Cu 85%"}, {"frequency_cm-1": 115, "symmetry": "B1", "allowed_in": "Raman and infrared", "gruneisen_parameter": 1.9, "slope_cm-1_per_GPa": 2.8, "kinetic_energy_and_motion": "Cu 89%"}, {"frequency_cm-1": 128, "symmetry": "B2", "allowed_in": "Raman and infrared", "gruneisen_parameter": 2.4, "slope_cm-1_per_GPa": 3.8, "kinetic_energy_and_motion": "Cu 86%"}, {"frequency_cm-1": 165, "symmetry": "B2", "allowed_in": "Raman and infrared", "gruneisen_parameter": 2.2, "slope_cm-1_per_GPa": 4.6, "kinetic_energy_and_motion": "S 42%, Cu 34%, Si 18%; stretches Cu–S"}, {"frequency_cm-1": 176, "symmetry": "B1", "allowed_in": "Raman and infrared", "gruneisen_parameter": 2.13, "slope_cm-1_per_GPa": 4.7, "kinetic_energy_and_motion": "S 42%, Cu 26%, Si 18%"}, {"frequency_cm-1": 183, "symmetry": "A1", "allowed_in": "Raman and infrared", "gruneisen_parameter": 2.21, "slope_cm-1_per_GPa": 5.1, "kinetic_energy_and_motion": "S 48%, Cu 29%, Si 22%; stretches Cu–S"}, {"frequency_cm-1": 188, "symmetry": "A1", "allowed_in": "Raman and infrared", "gruneisen_parameter": 2.26, "slope_cm-1_per_GPa": 5.3, "kinetic_energy_and_motion": "S 43%, Cu 30%, Si 20%; stretches Cu–S"}, {"frequency_cm-1": 191, "symmetry": "A2", "allowed_in": "Raman", "gruneisen_parameter": 1.2, "slope_cm-1_per_GPa": 2.9, "kinetic_energy_and_motion": "S 55%, Si 29%"}, {"frequency_cm-1": 211, "symmetry": "B2", "allowed_in": "Raman and infrared", "gruneisen_parameter": 1.77, "slope_cm-1_per_GPa": 4.7, "kinetic_energy_and_motion": "S 50%, Si 26%, Cu 20%; stretches Cu–S"}, {"frequency_cm-1": 237, "symmetry": "A2", "allowed_in": "Raman", "gruneisen_parameter": 2.87, "slope_cm-1_per_GPa": 8.5, "kinetic_energy_and_motion": "S 78%, Cu 21%; stretches Cu–S"}, {"frequency_cm-1": 246, "symmetry": "A1", "allowed_in": "Raman and infrared", "gruneisen_parameter": 1.49, "slope_cm-1_per_GPa": 4.6, "kinetic_energy_and_motion": "S 87%"}, {"frequency_cm-1": 253, "symmetry": "A2", "allowed_in": "Raman", "gruneisen_parameter": 1.7, "slope_cm-1_per_GPa": 5.3, "kinetic_energy_and_motion": "S 90%"}, {"frequency_cm-1": 253, "symmetry": "B2", "allowed_in": "Raman and infrared", "gruneisen_parameter": 1.76, "slope_cm-1_per_GPa": 5.6, "kinetic_energy_and_motion": "S 92%"}, {"frequency_cm-1": 257, "symmetry": "B1", "allowed_in": "Raman and infrared", "gruneisen_parameter": 1.93, "slope_cm-1_per_GPa": 6.2, "kinetic_energy_and_motion": "S 88%; stretches Cu–S"}, {"frequency_cm-1": 272, "symmetry": "B1", "allowed_in": "Raman and infrared", "gruneisen_parameter": 1.95, "slope_cm-1_per_GPa": 6.6, "kinetic_energy_and_motion": "S 90%; stretches Cu–S"}, {"frequency_cm-1": 278, "symmetry": "B1", "allowed_in": "Raman and infrared", "gruneisen_parameter": 1.69, "slope_cm-1_per_GPa": 5.9, "kinetic_energy_and_motion": "S 91%; stretches Cu–S"}, {"frequency_cm-1": 284, "symmetry": "A1", "allowed_in": "Raman and infrared", "gruneisen_parameter": 1.33, "slope_cm-1_per_GPa": 4.7, "kinetic_energy_and_motion": "S 93%"}, {"frequency_cm-1": 285, "symmetry": "A2", "allowed_in": "Raman", "gruneisen_parameter": 2.06, "slope_cm-1_per_GPa": 7.3, "kinetic_energy_and_motion": "S 87%; stretches Cu–S"}, {"frequency_cm-1": 287, "symmetry": "B2", "allowed_in": "Raman and infrared", "gruneisen_parameter": 1.15, "slope_cm-1_per_GPa": 4.1, "kinetic_energy_and_motion": "S 89%"}, {"frequency_cm-1": 298, "symmetry": "A1", "allowed_in": "Raman and infrared", "gruneisen_parameter": 1.16, "slope_cm-1_per_GPa": 4.3, "kinetic_energy_and_motion": "S 83%; stretches Cu–S"}, {"frequency_cm-1": 299, "symmetry": "B2", "allowed_in": "Raman and infrared", "gruneisen_parameter": 1.15, "slope_cm-1_per_GPa": 4.3, "kinetic_energy_and_motion": "S 87%"}, {"frequency_cm-1": 301, "symmetry": "B1", "allowed_in": "Raman and infrared", "gruneisen_parameter": 1.72, "slope_cm-1_per_GPa": 6.5, "kinetic_energy_and_motion": "S 86%; stretches Cu–S"}, {"frequency_cm-1": 303, "symmetry": "A2", "allowed_in": "Raman", "gruneisen_parameter": 1.58, "slope_cm-1_per_GPa": 6.0, "kinetic_energy_and_motion": "S 92%; stretches Cu–S"}, {"frequency_cm-1": 309, "symmetry": "A1", "allowed_in": "Raman and infrared", "gruneisen_parameter": 1.15, "slope_cm-1_per_GPa": 4.5, "kinetic_energy_and_motion": "S 89%"}, {"frequency_cm-1": 312, "symmetry": "B2", "allowed_in": "Raman and infrared", "gruneisen_parameter": 1.2, "slope_cm-1_per_GPa": 4.7, "kinetic_energy_and_motion": "S 93%"}, {"frequency_cm-1": 380, "symmetry": "B2", "allowed_in": "Raman and infrared", "gruneisen_parameter": 1.2, "slope_cm-1_per_GPa": 5.7, "kinetic_energy_and_motion": "S 99%"}, {"frequency_cm-1": 385, "symmetry": "A1", "allowed_in": "Raman and infrared", "gruneisen_parameter": 1.17, "slope_cm-1_per_GPa": 5.6, "kinetic_energy_and_motion": "S 100%"}, {"frequency_cm-1": 487, "symmetry": "B1", "allowed_in": "Raman and infrared", "gruneisen_parameter": 1.15, "slope_cm-1_per_GPa": 7.0, "kinetic_energy_and_motion": "Si 60%, S 40%; stretches Si–S"}, {"frequency_cm-1": 488, "symmetry": "A1", "allowed_in": "Raman and infrared", "gruneisen_parameter": 1.24, "slope_cm-1_per_GPa": 7.6, "kinetic_energy_and_motion": "Si 59%, S 41%; stretches Si–S"}, {"frequency_cm-1": 496, "symmetry": "A2", "allowed_in": "Raman", "gruneisen_parameter": 1.08, "slope_cm-1_per_GPa": 6.7, "kinetic_energy_and_motion": "Si 61%, S 39%; stretches Si–S"}, {"frequency_cm-1": 497, "symmetry": "A1", "allowed_in": "Raman and infrared", "gruneisen_parameter": 1.17, "slope_cm-1_per_GPa": 7.2, "kinetic_energy_and_motion": "Si 62%, S 38%; stretches Si–S"}, {"frequency_cm-1": 503, "symmetry": "B2", "allowed_in": "Raman and infrared", "gruneisen_parameter": 1.17, "slope_cm-1_per_GPa": 7.3, "kinetic_energy_and_motion": "Si 64%, S 36%; stretches Si–S"}, {"frequency_cm-1": 518, "symmetry": "B2", "allowed_in": "Raman and infrared", "gruneisen_parameter": 1.11, "slope_cm-1_per_GPa": 7.2, "kinetic_energy_and_motion": "Si 61%, S 39%; stretches Si–S"}], "bulk_modulus_GPa": 80, "percent_change_of_axes_for_1_percent_of_volume": {"a": 0.31, "b": 0.4, "c": 0.28}}, "structure": {"cell": {"a": 7.611, "b": 6.44, "c": 6.239}, "sites": [["Cu", "4b", 0.2484, 0.1752, 0], ["Cd", "2a", 0, 0.3468, 0.4969], ["Si", "2a", 0, 0.6809, 0.9934], ["S", "2a", 0, 0.359, 0.9042], ["S", "2a", 0, 0.7086, 0.3361], ["S", "4b", 0.2238, 0.8405, 0.8653]], "relaxed_in": "r²SCAN", "starting_structure": "a calculated one from the Materials Project"}, "ground_state": {"method": "r²SCAN", "program": "dft", "energy_above_hull_meV_per_atom": 0, "magnetic_order": "none"}, "notes_on_the_results": {"notes": ["A separate calculation of its harmonic spectrum, by frozen waves, found no imaginary mode at its own wavevectors."]}, "run_times": {"this_property": ["r²SCAN relaxation in a fixed cell, 6 runs (16 atoms, 120 k-points): from 14 s (2 steps) to 23 s (5 steps) on 16 vCPUs (AMD EPYC), summing to 1.9 min.", "r²SCAN DFPT Γ-point phonons with their ground state, 4 runs (16 atoms): from 53 s (72 k-points) to 3.0 min (300 k-points) on 16 vCPUs (AMD EPYC), summing to 9.5 min.", "Together these used 3.0 vCPU-hours."]}}